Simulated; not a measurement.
{"formula": "Ti5Co6In", "space_group": "Cmmm", "property": "magnetic ground state among collinear orders", "method": {"name": "r²SCAN", "program": "dft", "known_error": "On metals of V to Ni other than oxides and halides in our tests, it told rightly whether a magnet has a net moment or is an antiferromagnet in 82 of 96, made strong magnets' net moments 14% too large on average, and gave moments to 13 of 22 that have no magnetic order. Its competing phases and elements may have used any of our builds. Put on one zero, their energies agreed within 0.13 meV per atom in nine of ten, but about one magnetic run in fifty ended in another state."}, "notes": ["The moments are spins alone, and a site's is that within a sphere whose radius is about 0.4 of its atom's shortest bond.", "A label such as Ti1 counts that element's sites, in the structure's order.", "The polarisation is averaged over about 0.1 eV.", "Moments that are too large can reverse the polarisation's sign, as they do in iron.", "r²SCAN puts the magnetic metals Cr, Fe and Co too low in energy beside many of their compounds, so one that has been made can seem unstable, most of all where that element is among its competing phases.", "In our tests r²SCAN made most magnetic metals' net moments too large, a few by over half. A weak moment can be several times too large, and even a large one may not be real."], "caution": "Some of these results are doubtful; see the notes after them.", "values": {"magnetic_order": "ferromagnetic", "kind_of_order_is_decided_in_this_method": true, "net_moment_μB_per_formula_unit": 4.99, "magnetisation_T": 0.36, "site_moments_μB": {"Ti1": -0.24, "Ti2": -0.34, "Ti3": -0.31, "Co1": 1.28, "Co2": 1.35}, "spin_polarisation_at_fermi_level_percent": 96, "list_of_orders": [{"order": "parallel spins", "energy_meV_per_magnetic_atom": 0}, {"order": "spins opposed in none of the Co1–Co1 pairs at 2.78 Å, all of the Co2–Co2 pairs at 2.88 Å and none at 3.08 Å", "energy_meV_per_magnetic_atom": 23}, {"order": "spins opposed in all of the Co1–Co1 pairs at 2.78 Å, none of the Co2–Co2 pairs at 2.88 Å and none at 3.08 Å", "energy_meV_per_magnetic_atom": 28}]}, "structure": {"cell": {"a": 4.243, "b": 12.759, "c": 6.019}, "sites": [["Ti", "2a", 0, 0, 0], ["Ti", "4i", 0, 0.3326, 0], ["Ti", "4j", 0, 0.3359, 0.5], ["Co", "4l", 0, 0.5, 0.2311], ["Co", "8n", 0, 0.1738, 0.2445], ["In", "2d", 0, 0, 0.5]], "relaxed_in": "r²SCAN", "starting_structure": "a calculated one from the Alexandria database"}, "ground_state": {"method": "r²SCAN", "program": "dft", "energy_above_hull_meV_per_atom": 3}, "notes_on_the_results": {"notes": ["By their coarse meshes of k-points, the list's energies can be several meV off.", "The opposed moments on Ti are too small to count in the order's name, and over 0.5 μB they would make it ferrimagnetic.", "This is the lowest state found from 27 collinear starts. The list's distances and energies, per Co, are from rougher runs with fewer k-points, on the structure relaxed from parallel spins. With the two compared states relaxed and with the full k-points, the best other state lies 21 meV per Co higher. The best other state turns over less often than the simplest orders do, as with two layers up and two down, or unevenly, as with one spin in four. Against parallel spins, the lowest of the simplest lies at +77 meV per Co with the full k-points. The list leaves out further states, from +50 up.", "The minority spin has a gap of 0.21 eV, with the Fermi level within 0.05 eV of its upper edge."]}}